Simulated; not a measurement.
{"formula": "Ca6N3ICl2", "space_group": "P-3m1", "property": "spin–orbit splittings at the band edges", "method": {"name": "r²SCAN with spin–orbit coupling", "program": "dft", "known_error": "In our tests on 11 semiconductors with no atom heavier than tellurium, r²SCAN's split-off energies were typically 5% under the measured ones (in Carrier and Wei, arXiv:cond-mat/0403409), while its gaps are usually too narrow, and its spin splittings have had only one test against measurement (Sakano et al., arXiv:1205.3005)."}, "notes": ["The bands, and so the gap, were made self-consistent with spin–orbit coupling, with no atom moved.", "The crystal has an inversion, which with time reversal keeps every level twofold, so no band's spins are split.", "The remaining notes are on the crystal's structure and ground state.", "The gap in r²SCAN is typically 20 to 30% too narrow, by our tests.", "With spin–orbit coupling a gap in r²SCAN is usually too narrow, so it needn't be nearer the real one than the gap without."], "values": {"r²SCAN_gap_without_the_coupling_eV": 2.65, "r²SCAN_gap_with_the_coupling_eV": 2.43, "valence_top_at": "Γ", "conduction_bottom_at": "M", "valence_spin_splitting_meV": 0, "valence_spin_splitting_coefficient_α_eV_Å": 0, "conduction_spin_splitting_meV": 0, "conduction_spin_splitting_coefficient_α_eV_Å": 0}, "structure": {"cell": {"a": 3.705, "c": 20.395}, "sites": [["Ca", "2c", 0, 0, 0.2603], ["Ca", "2d", "1/3", "2/3", 0.0594], ["Ca", "2d", "1/3", "2/3", 0.6209], ["N", "1a", 0, 0, 0], ["N", "2d", "1/3", "2/3", 0.3197], ["I", "1b", 0, 0, 0.5], ["Cl", "2d", "1/3", "2/3", 0.8401]], "relaxed_in": "r²SCAN", "starting_structure": "a calculated one, made by putting other elements into a structure from the Materials Project or the Crystallography Open Database and relaxing it with the learned potential PET-OMat"}, "ground_state": {"method": "r²SCAN", "program": "dft", "energy_above_hull_meV_per_atom": 9, "magnetic_order": "none"}, "notes_on_the_results": {"notes": ["Without the coupling, neither edge is a threefold level that lies clear of the other bands, so no split-off energy is given."]}, "run_times": {"this_property": ["r²SCAN+SOC single point with band energies (12 atoms, 36 k-points, with a search for the band edges over many further k-points): 17 s on 16 vCPUs (Intel Xeon)."]}}